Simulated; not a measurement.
{"material": "amorphous SiO₂/largely crystalline HfO₂ with an oxide layer of 50% Dy and 50% Pa", "family": "dipole layers between amorphous silica and largely crystalline hafnia", "design": {"dopant": "Dy", "codopant": "Pa", "share": 50}, "added_cations_1e14_per_cm2": {"Dy": 3.63, "Pa": 3.63}, "method": "Learned potentials made this structure. NEP89 quenched the two films, and PET-MAD relaxed them, and then, with every mass set to 25 u, melted the middle of the stack at 5000 K, held it at 3200 K for 4.5 ps, cooled it to 1400 K in 9 ps and then to 100 K, and relaxed it. r²SCAN in our DFT code at 500 eV (PAW, Γ point, dipole correction) then relaxed it for up to 12 steps, towards 0.12 eV/Å. Atoms tagged 0 stayed where the potentials put them, and those tagged 2 moved as one body. The undoped stacks' and crystalline oxides' values were calculated beforehand in our DFT code, with the same PAW files. A threshold shift is the vacuum step of a blank, which is the same stack with a layer of HfO₂, less this stack's. The learned potential is poor for open 4f shells, so it melted Y in place of Dy, and only the DFT relaxation tells the two apart. There Dy is trivalent, with its 4f electrons held in the core, so their levels are left out of the gap.", "check_against_measurements": "This method missed its check: for six elements, differences between mean shifts were 0.32 V off, where 0.25 was allowed and predicting no change gives 0.44. That supports a large change's direction, and not its size. The other quantities are unchecked. Measured with Dy alone, in other stacks: about −0.25 V from a 1 nm cap, of which an unknown share reached the interface (Van Elshocht et al., Journal of Vacuum Science and Technology B 27, 209, 2009). No measured shift was compared for Pa.", "limits": "There is no silicon channel, gate metal or fixed charge, and the layer was put at the interface by hand. The potentials have no explicit long-range electrostatics. PET-MAD's energies favour large dipoles more than r²SCAN's do, so it probably exaggerates differences between layers. The slab's free faces can set its gap. The melt's height is fixed by an assumed volume for each oxide, which the added thickness mostly repeats.", "note": "This is one small glass. Its step scatters from glass to glass by 0.6 to 1.2 V, depending on the layer, so only the mean of many is a prediction. A state's shares are as our DFT code divides it among the atoms, and another division would give other shares.", "caution": "Some of these results are doubtful; see the notes after them.", "zero_of_the_shifts": "The blank only adds HfO₂ to HfO₂, which should shift nothing, yet its vacuum step lies 0.26 ± 0.05 V from that of the stack with no layer, for an unknown cause. So the zero of these shifts is unsure by about that much, and those from the blank were mostly more negative than the measured ones. This layer's mean shift is negative from the blank and positive from the stack with no layer, so the calculation doesn't show which way it moves a threshold.", "threshold_shift_of_all_cells_V": {"mean": -0.192, "standard_error": 0.068, "cells": 128, "mean_from_the_stack_with_no_layer": 0.073}, "r2SCAN": {"vacuum_step_hafnia_less_silica_eV": -1.273, "slab_gap_eV": 2.862, "highest_filled_state_shares": {"Si": 0.0, "O": 0.95, "Hf": 0.04, "Dy": 0.0, "Pa": 0.0}, "lowest_empty_state_shares": {"Si": 0.01, "O": 0.11, "Hf": 0.0, "Dy": 0.0, "Pa": 0.88}, "threshold_shift_V": -0.64, "largest_force_left_eV_per_angstrom": 0.105, "dopants": {"Dy": {"effective_coordination_number": 5.9, "oxygen_bond_angstrom": 2.27, "share_of_its_oxygens_on_Si": 0.36, "share_of_its_oxygens_on_Hf": 0.64}, "Pa": {"effective_coordination_number": 5.42, "oxygen_bond_angstrom": 2.2, "share_of_its_oxygens_on_Si": 0.23, "share_of_its_oxygens_on_Hf": 0.59}}, "Si_O_Si_bridges": 42, "oxygens_on_one_Si": 12, "O_O_bonds": 0}, "structure_from_the_learned_potentials": {"cell_angstrom": [10.5, 10.5, 30.0], "elements": "Si Si O O O O Si Si O Si Si Si O O Si O O O O O Si Si Si O Si Si O O Si Si O Si O O O O O Si Si O O O O O O O O O O O Si O Si O O O Si O O O Si O O O O O O O O Si Si O O O O O O O O Hf Hf O Hf Hf O O Hf O O Hf Hf O O O Hf O O O O O O O Hf O O Hf Hf Hf Hf O O Hf Hf O O O Hf Hf O O O O O O Hf O O Hf Hf O O O O Hf O O Hf O O O Hf O Hf O Dy O O O O Dy Pa Dy O O Dy O Pa O O O O Pa Pa O O O O O", "tags": "010100010111011111010101011000001110111100011011101101011010000110011010122222112222222112211212121211111112222112212221112122121212211111221111111111111111111111111111", "positions_angstrom": [[0.085, 1.847, 6.55], [1.11, 8.195, 9.612], [5.733, 1.923, 9.213], [2.071, 2.3, 12.131], [9.48, 2.924, 5.919], [9.494, 8.159, 6.49], [8.336, 3.964, 6.546], [9.856, 6.257, 16.071], [6.788, 7.422, 6.26], [3.501, 3.014, 11.864], [6.981, 1.525, 10.235], [0.86, 1.899, 13.154], [6.843, 3.628, 5.971], [3.434, 6.995, 11.926], [3.429, 8.508, 11.341], [5.836, 5.804, 12.565], [6.593, 8.22, 12.27], [8.324, 9.806, 13.259], [8.656, 5.58, 6.442], [3.809, 9.524, 12.508], [0.212, 9.227, 6.841], [8.992, 3.021, 11.729], [4.4, 2.756, 8.818], [8.978, 4.277, 12.682], [8.275, 7.118, 6.922], [8.754, 7.435, 10.011], [8.567, 8.889, 10.71], [4.267, 8.167, 5.479], [3.259, 9.254, 6.229], [3.869, 7.798, 8.597], [1.657, 8.867, 6.118], [5.261, 3.991, 6.232], [3.876, 3.349, 14.974], [7.872, 6.346, 10.844], [7.903, 4.295, 18.891], [4.216, 2.88, 5.607], [1.875, 8.908, 10.865], [5.163, 2.55, 14.323], [7.166, 6.693, 12.271], [3.738, 3.125, 10.255], [1.594, 2.156, 6.001], [10.28, 0.24, 6.354], [2.362, 7.375, 9.025], [4.462, 8.309, 10.037], [9.918, 1.866, 12.398], [8.092, 7.309, 8.542], [8.358, 1.431, 9.369], [1.168, 0.508, 13.899], [7.445, 2.639, 11.369], [3.715, 9.208, 7.8], [9.6, 5.461, 13.547], [9.855, 9.76, 16.972], [5.203, 6.975, 6.158], [8.442, 6.643, 13.302], [8.313, 3.641, 8.127], [5.599, 9.579, 20.573], [7.568, 9.479, 11.864], [0.012, 2.103, 8.152], [10.369, 7.201, 10.002], [4.516, 6.73, 7.598], [3.172, 1.799, 6.278], [5.078, 5.465, 5.532], [3.427, 1.845, 7.889], [3.466, 4.514, 12.46], [9.773, 3.47, 10.36], [3.462, 0.288, 5.722], [4.916, 3.97, 7.845], [3.484, 8.674, 15.854], [6.74, 0.169, 11.109], [9.313, 2.744, 9.02], [4.212, 5.916, 12.799], [0.502, 9.185, 8.46], [9.851, 7.757, 15.452], [4.219, 4.392, 22.708], [1.742, 2.637, 24.466], [4.551, 6.142, 24.52], [9.801, 2.635, 24.521], [1.742, 6.139, 24.467], [5.962, 2.666, 17.177], [9.329, 9.624, 19.038], [3.108, 9.639, 22.993], [6.991, 9.64, 24.465], [5.696, 7.888, 24.094], [0.445, 4.384, 24.096], [4.219, 0.89, 22.709], [1.691, 7.89, 22.507], [0.444, 7.885, 24.094], [0.216, 1.14, 18.679], [8.871, 6.031, 17.29], [0.447, 0.885, 24.096], [8.359, 9.638, 22.993], [9.392, 2.834, 17.06], [5.503, 6.184, 20.559], [9.471, 0.886, 22.708], [1.409, 4.383, 20.45], [6.941, 7.885, 22.507], [5.27, 7.718, 18.446], [1.742, 9.637, 24.466], [10.45, 4.427, 19.022], [6.993, 6.14, 24.467], [3.697, 5.927, 16.964], [2.776, 9.646, 20.857], [6.596, 4.368, 20.389], [8.064, 7.977, 18.988], [5.54, 2.503, 20.264], [1.4, 7.924, 20.409], [9.314, 6.146, 19.259], [3.108, 6.141, 22.993], [5.694, 0.888, 24.095], [4.55, 9.638, 24.52], [6.989, 2.637, 24.465], [8.541, 9.394, 15.202], [6.49, 0.829, 16.566], [9.802, 6.136, 24.518], [1.691, 4.388, 22.51], [2.755, 4.419, 18.946], [8.358, 2.635, 22.994], [8.358, 6.136, 22.993], [4.548, 2.642, 24.521], [8.127, 9.717, 20.844], [2.923, 1.005, 18.829], [0.276, 2.612, 20.713], [9.469, 4.384, 22.709], [8.026, 2.591, 20.848], [3.108, 2.64, 22.993], [6.941, 0.887, 22.509], [2.812, 2.655, 20.846], [5.693, 4.389, 24.096], [9.344, 2.703, 19.223], [6.939, 4.39, 22.51], [8.022, 6.088, 20.846], [1.691, 0.89, 22.508], [9.47, 7.887, 22.706], [6.656, 7.863, 20.389], [1.828, 0.091, 16.386], [2.817, 6.217, 20.82], [6.75, 0.787, 20.325], [0.305, 9.719, 20.417], [4.22, 7.89, 22.706], [9.801, 9.636, 24.52], [1.533, 0.985, 20.395], [8.099, 0.863, 18.778], [3.967, 6.144, 19.081], [2.601, 7.882, 18.73], [3.235, 10.358, 14.344], [0.949, 6.087, 16.426], [0.057, 7.836, 18.725], [6.493, 6.046, 15.95], [0.679, 5.68, 13.621], [7.51, 4.164, 16.46], [0.366, 1.506, 16.438], [4.054, 9.571, 19.056], [6.572, 3.191, 14.635], [1.927, 3.108, 16.782], [1.25, 8.407, 16.873], [0.825, 2.964, 14.41], [5.073, 7.328, 16.093], [3.885, 6.18, 14.366], [5.56, 0.462, 18.34], [9.256, 5.061, 15.119], [0.296, 6.22, 20.71], [2.221, 4.616, 15.291], [4.144, 2.736, 18.566], [5.271, 4.552, 18.755], [5.078, 1.022, 15.055], [6.715, 9.188, 15.958], [8.302, 0.815, 15.695], [4.64, 2.234, 12.764]]}, "structure_after_r2SCAN": {"cell_angstrom": [10.5, 10.5, 30.0], "elements": "Si Si O O O O Si Si O Si Si Si O O Si O O O O O Si Si Si O Si Si O O Si Si O Si O O O O O Si Si O O O O O O O O O O O Si O Si O O O Si O O O Si O O O O O O O O Si Si O O O O O O O O Hf Hf O Hf Hf O O Hf O O Hf Hf O O O Hf O O O O O O O Hf O O Hf Hf Hf Hf O O Hf Hf O O O Hf Hf O O O O O O Hf O O Hf Hf O O O O Hf O O Hf O O O Hf O Hf O Dy O O O O Dy Pa Dy O O Dy O Pa O O O O Pa Pa O O O O O", "tags": "010100010111011111010101011000001110111100011011101101011010000110011010122222112222222112211212121211111112222112212221112122121212211111221111111111111111111111111111", "positions_angstrom": [[0.085, 1.847, 6.55], [1.104, 8.205, 9.609], [5.733, 1.923, 9.213], [1.872, 2.468, 12.069], [9.48, 2.924, 5.919], [9.494, 8.159, 6.49], [8.336, 3.964, 6.546], [9.544, 6.446, 16.026], [6.788, 7.422, 6.26], [3.341, 3.104, 11.805], [6.964, 1.58, 10.232], [0.704, 2.077, 13.142], [6.843, 3.628, 5.971], [3.326, 7.095, 11.881], [3.394, 8.607, 11.313], [5.704, 5.89, 12.534], [6.46, 8.298, 12.189], [8.157, 9.901, 13.242], [8.656, 5.58, 6.442], [3.737, 9.614, 12.51], [0.212, 9.227, 6.841], [8.893, 3.144, 11.69], [4.4, 2.756, 8.818], [8.915, 4.436, 12.597], [8.275, 7.118, 6.922], [8.721, 7.474, 10.017], [8.501, 8.928, 10.71], [4.267, 8.167, 5.479], [3.259, 9.254, 6.229], [3.869, 7.798, 8.597], [1.657, 8.867, 6.118], [5.261, 3.991, 6.232], [3.622, 3.576, 14.91], [7.785, 6.398, 10.818], [7.451, 4.559, 18.771], [4.216, 2.88, 5.607], [1.855, 9.0, 10.813], [4.889, 2.7, 14.32], [7.03, 6.776, 12.208], [3.68, 3.136, 10.222], [1.594, 2.156, 6.001], [10.28, 0.24, 6.354], [2.362, 7.375, 9.025], [4.447, 8.353, 10.035], [9.747, 1.987, 12.434], [8.092, 7.309, 8.542], [8.364, 1.448, 9.414], [1.018, 0.685, 13.878], [7.358, 2.759, 11.317], [3.715, 9.208, 7.8], [9.446, 5.613, 13.515], [9.533, 10.03, 16.879], [5.203, 6.975, 6.158], [8.297, 6.777, 13.25], [8.313, 3.641, 8.127], [5.095, 9.828, 20.445], [7.472, 9.538, 11.825], [0.012, 2.103, 8.152], [10.342, 7.246, 10.044], [4.516, 6.73, 7.598], [3.172, 1.799, 6.278], [5.078, 5.465, 5.532], [3.427, 1.845, 7.889], [3.335, 4.621, 12.346], [9.747, 3.517, 10.345], [3.462, 0.288, 5.722], [4.916, 3.97, 7.845], [3.119, 8.826, 15.772], [6.673, 0.244, 11.096], [9.313, 2.744, 9.02], [4.079, 5.998, 12.739], [0.502, 9.185, 8.46], [9.521, 7.956, 15.434], [3.69, 4.668, 22.597], [1.214, 2.912, 24.355], [4.023, 6.417, 24.408], [9.272, 2.91, 24.409], [1.214, 6.415, 24.355], [5.626, 2.93, 17.113], [8.882, 9.879, 18.936], [2.58, 9.914, 22.882], [6.463, 9.916, 24.353], [5.168, 8.163, 23.983], [-0.084, 4.66, 23.984], [3.69, 1.165, 22.598], [1.162, 8.165, 22.396], [-0.085, 8.161, 23.983], [-0.271, 1.368, 18.615], [8.489, 6.252, 17.186], [-0.082, 1.16, 23.984], [7.831, 9.913, 22.881], [9.079, 3.045, 16.974], [5.001, 6.446, 20.467], [8.942, 1.162, 22.597], [0.929, 4.652, 20.347], [6.413, 8.161, 22.396], [4.809, 7.956, 18.347], [1.214, 9.913, 24.355], [9.982, 4.694, 18.93], [6.464, 6.416, 24.356], [3.292, 6.099, 16.827], [2.283, 9.901, 20.733], [6.123, 4.62, 20.269], [7.601, 8.239, 18.886], [5.042, 2.775, 20.181], [0.919, 8.179, 20.305], [8.838, 6.417, 19.168], [2.579, 6.417, 22.882], [5.165, 1.163, 23.984], [4.022, 9.914, 24.408], [6.46, 2.913, 24.353], [8.183, 9.615, 15.196], [6.209, 1.088, 16.652], [9.273, 6.411, 24.406], [1.163, 4.664, 22.398], [2.301, 4.686, 18.872], [7.829, 2.911, 22.883], [7.83, 6.412, 22.881], [4.02, 2.917, 24.41], [7.635, 10.02, 20.708], [2.44, 1.281, 18.779], [-0.216, 2.879, 20.613], [8.94, 4.659, 22.598], [7.531, 2.837, 20.708], [2.58, 2.916, 22.881], [6.412, 1.163, 22.397], [2.316, 2.932, 20.734], [5.165, 4.665, 23.985], [8.89, 2.976, 19.112], [6.41, 4.665, 22.399], [7.512, 6.35, 20.729], [1.163, 1.166, 22.397], [8.941, 8.162, 22.594], [6.157, 8.116, 20.266], [1.532, 0.284, 16.408], [2.318, 6.486, 20.719], [6.24, 1.045, 20.209], [-0.188, 9.972, 20.34], [3.691, 8.166, 22.595], [9.272, 9.911, 24.408], [1.043, 1.244, 20.305], [7.562, 1.083, 18.569], [3.492, 6.383, 19.002], [2.147, 8.099, 18.625], [3.036, 10.504, 14.292], [0.62, 6.279, 16.421], [-0.406, 8.104, 18.627], [6.151, 6.251, 15.855], [0.526, 5.853, 13.677], [7.188, 4.374, 16.342], [0.084, 1.708, 16.403], [3.552, 9.834, 18.925], [6.307, 3.359, 14.551], [1.686, 3.279, 16.764], [0.868, 8.62, 16.777], [0.665, 3.148, 14.396], [4.739, 7.536, 16.017], [3.691, 6.29, 14.295], [5.013, 0.814, 18.314], [9.025, 5.218, 15.065], [-0.204, 6.49, 20.617], [2.003, 4.863, 15.283], [3.676, 2.979, 18.475], [4.795, 4.791, 18.678], [4.765, 1.22, 15.105], [6.36, 9.404, 15.957], [7.946, 1.03, 15.626], [4.401, 2.303, 12.774]]}, "notes_on_the_results": {"known_limit": "Where our DFT code holds a lanthanide's 4f shell in the core, it uses pslibrary's PAW files with an added f projector. That projector was set by agreement with VASP, so a repeat in VASP isn't wholly independent. "}, "run_times": ["melt and quench of 2 cells with the learned potential PET-MAD, 64 runs (168 atoms): 2,068 to 5,717 s each on 4 vCPUs (AMD EPYC, Intel Xeon).", "r²SCAN relaxation in our DFT code, 128 runs (168 atoms): 324 to 1,745 s each on 16 vCPUs (AMD EPYC, Intel Xeon).", "HSE06 single point in our DFT code, 4 runs (168 atoms): 558 to 1,203 s each on 16 vCPUs (AMD EPYC, Intel Xeon)."]}